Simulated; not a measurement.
{"formula": "Bi3InS6", "space_group": "P2_1/m", "property": "refractive index and optical absorption", "method": {"name": "r²SCAN+rVV10 by independent particles, moved to HSE06's gap, without excitons, local fields, phonons or spin–orbit coupling", "program": "dft", "known_error": "In our tests on 54 crystals with direct gaps over 1.2 eV, it missed the refractive index measured below the gap by 3% on average, while Abbe numbers were about a quarter too high, and absorption near the edge was often only half the measured."}, "notes": ["Local fields would lower the index and the absorption most for light polarised perpendicular to its layers. In our tests on four layered semiconductors, that index less the one within the layers was 0.2 to 0.6 too high, so a large birefringence may be half the real one, and a small one many times too small or of the wrong sign. If p, d or f levels of Bi form a band edge, spin–orbit coupling mixes them, which can brighten a weak or forbidden transition, though not one that parity forbids, and can shrink the spread between polarisations.", "The onsets share the error of HSE06's gap. In our tests on 56 compounds of Tl, Pb or Bi, HSE06 without spin–orbit coupling missed the measured gap by 0.5 eV on average, and was usually too wide.", "Coordinates of k are in the reciprocal axes of the conventional cell.", "The remaining notes are on the crystal's structure and ground state.", "Without spin–orbit coupling, the gap in r²SCAN+rVV10 of a compound of Pb, Bi or Po can be far wider than the real one, as it is in PbTe and Bi₂Te₃.", "With spin–orbit coupling a gap in r²SCAN+rVV10 is usually too narrow, so it needn't be nearer the real one than the gap without."], "caution": "Some of these results are doubtful; see the notes after them.", "structure": {"cell": {"a": 9.125, "b": 3.938, "c": 13.692, "beta": 87.48}, "sites": [["Bi", "2e", -0.0026, 0.25, 0.1544], ["Bi", "2e", 0.4789, 0.25, 0.7119], ["Bi", "2e", 0.818, 0.25, 0.4685], ["In", "2e", 0.6648, 0.25, 0.9588], ["S", "2e", 0.0901, 0.25, 0.4067], ["S", "2e", 0.157, 0.25, 0.9815], ["S", "2e", 0.1956, 0.25, 0.6901], ["S", "2e", 0.4996, 0.25, 0.1108], ["S", "2e", 0.4651, 0.25, 0.4093], ["S", "2e", 0.8196, 0.25, 0.7988]], "relaxed_in": "r²SCAN+rVV10", "starting_structure": "a calculated one from the Alexandria database"}, "values": {"refractive_index_at_long_wavelengths": 3.19, "electronic_permittivity": 10.2, "refractive_index_at_589_nm": 3.67, "refractive_index_at_589_nm_by_polarisation": {"at 34° from a": 3.45, "at 31° from c": 3.65, "along b": 3.9}, "birefringence_at_long_wavelengths": 0.253, "birefringence_at_589_nm": 0.442, "abbe_number": null, "onset_of_direct_absorption_at_1_per_μm_eV": 1.68, "onset_above_band_gap_eV": 0.3, "onset_of_direct_absorption_at_10_per_μm_eV": 2.62, "direct_absorption_at_589_nm_per_μm": 1.9, "efficiency_of_an_ideal_solar_cell_0.5_μm_thick_by_direct_absorption_percent": 23.6}, "ground_state": {"method": "r²SCAN+rVV10", "program": "dft", "energy_above_hull_meV_per_atom": 29, "magnetic_order": "none"}, "notes_on_the_results": {"notes": ["Every transition is moved up by 0.33 eV, which makes the least direct gap 1.45 eV, as in HSE06. The band gap in HSE06 is 1.38 eV, and without phonons nothing is absorbed between the two.", "The transition across r²SCAN+rVV10's least direct gap, at the zone-boundary point k = (0.5, 0, 0), is weak: its Kane energy 2|p|²/m is 0.61 eV, as a mean over polarisations. The first transition at that point whose mean Kane energy is 1 eV or more lies 1.42 eV higher.", "Some polarisation reaches 1 per μm at 1.47 eV, and at 2.26 eV all of them do, a spread of 0.79 eV. The first polarisation lies along c and the last nearly perpendicular to the bc plane, 84° apart. In between, the strongest absorption falls back to 1.4 per μm, at 1.57 eV.", "Up to 8 eV, the mean ε₂, smoothed, has a peak of 19 at 4.2 eV.", "Light of 589 nm lies above the direct gap, so the index there is the real part of a complex one, which we haven't tested and which can change fast with the wavelength. The mean index rises by 0.5315 from 656 to 486 nm, for an Abbe number of 5.0, which doesn't count, since the crystal absorbs at or near those wavelengths.", "Sunlight (AM1.5G) offers 33.6 mA/cm² above the band gap of 1.38 eV, of which a film 500 nm thick on a mirror, with no reflection at its front, absorbs 23.8 by direct transitions. With only the radiative loss of a perfect absorber with that gap, a film's efficiency would be 23.6%.", "Spin–orbit coupling, which is left out, narrows the least direct gap by 0.44 eV, and may move the onsets by as much. The absorption at 589 nm could then be much stronger. A solar cell's efficiency could be far from this one.", "The remaining notes are on the crystal's structure and ground state.", "The crystal's relaxation moved far from the starting structure."]}, "run_times": {"this_property": ["HSE06 single point with band energies (20 atoms, 36 k-points, bands at 6 k-points): 38 s on 32 vCPUs (AMD EPYC).", "r²SCAN+rVV10 single point with independent-particle optics, 2 runs (20 atoms, 36 k-points): 18 s (1 k-point for the optics, 30 empty bands) and 4.8 min (90 empty bands) on 16 vCPUs (AMD EPYC).", "Together these used 1.7 vCPU-hours."]}}